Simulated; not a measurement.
{"formula": "Tl2HgPdCl6", "space_group": "C2/m", "property": "effective masses", "method": {"name": "r²SCAN+rVV10 without spin–orbit coupling or phonons, as the bare bands' conductivity masses, averaged over each edge's carriers at 300 K", "program": "The DFT code and BoltzTraP2 26.3.1", "known_error": "We have no test on the edges of a gap that may lie between d levels, whose masses depend strongly on the functional."}, "notes": ["A carrier's mass is the harmonic mean over directions.", "The distance to the next band is the least at one k-point, among the states within 0.1 eV of the edge.", "Spin–orbit coupling on its heavy atoms can change the masses markedly.", "Coordinates of k are in the reciprocal axes of the conventional cell.", "The remaining notes are on the crystal's structure and ground state.", "In our tests on compounds of Rh, Ir, Pd, Pt or Au with oxygen or a halogen, the gap in r²SCAN+rVV10 was typically 30 to 50% narrower than HSE06's, which may itself be too wide."], "caution": "Some of these results are doubtful; see the notes after them.", "values": {"electron_mass_mₑ": 1.7, "electron_masses_by_direction_mₑ": {"along b": 0.69, "at 10° from c": 3.7, "at 10° from the normal to the bc plane": 15}, "electron_density_of_states_mass_mₑ": 5.1, "effective_density_of_conduction_states_at_300_K_per_cm3": 2.9e+20, "conduction_bottom_at": "zone-boundary point k = (0.5, 0.5, 0)", "distance_to_the_next_conduction_band_eV": 1.42, "hole_mass_mₑ": 2.0, "hole_masses_by_direction_mₑ": {"at 4° from the normal to the ab plane": 0.99, "along b": 3.6, "at 4° from a": 5.6}, "hole_density_of_states_mass_mₑ": 2.6, "effective_density_of_valence_states_at_300_K_per_cm3": 1.1e+20, "valence_top_at": "Γ", "distance_to_the_next_valence_band_eV": 0.34}, "structure": {"cell": {"a": 11.612, "b": 6.852, "c": 7.857, "beta": 118.26}, "sites": [["Tl", "4i", 0.2178, 0, 0.7061], ["Hg", "2a", 0, 0, 0], ["Pd", "2d", 0, 0.5, 0.5], ["Cl", "4i", 0.2272, 0, 0.1363], ["Cl", "8j", 0.0519, 0.2621, 0.3384]], "relaxed_in": "r²SCAN+rVV10", "starting_structure": "a calculated one from the Alexandria database"}, "ground_state": {"method": "r²SCAN+rVV10", "program": "dft", "energy_above_hull_meV_per_atom": 21, "magnetic_order": "none"}, "notes_on_the_results": {"notes": ["The gap of these bands, 1.43 eV, is well under HSE06's with spin–orbit coupling, 2.64, so their edges may be other states than the real ones, or have other shapes."]}, "run_times": {"this_property": ["r²SCAN+rVV10 single point with band energies, 5 runs (10 atoms, 36 k-points): from 10 s (bands at 55 k-points) to 17 s (bands at 320 k-points) on 16 vCPUs (Intel Xeon), summing to 67 s.", "r²SCAN+rVV10 single point with band energies (10 atoms, 36 k-points, bands at 1 k-point): 7 s on 4 vCPUs (AMD EPYC).", "BoltzTraP2, band interpolation and Boltzmann transport (10 atoms, 5 bands, 577 irreducible k-points): 8 s on 4 vCPUs (AMD EPYC).", "Together these used 19 vCPU-minutes."]}}